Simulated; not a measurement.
{"material": "amorphous Si₆₉N₂₂B₉ at 2.233 g/cm³", "family": "covalent amorphous films", "design": {"base": "Si", "second": "N", "second_percent": 22, "third": "B", "third_percent": 9, "fourth": null, "fourth_percent": 0, "packing": 88}, "nominal_atomic_percent": {"B": 9.0, "N": 22.0, "Si": 69.0}, "method": "One cell of this glass, which learned potentials quenched from the melt and DFT then relaxed. One cell's values scatter about the glass's. Springs hindered gas molecules from forming while it was hot, and where there is Si they also hinder any O from bonding to C or H. The density is an input. So fast a quench leaves far more dangling bonds than a real film has, and the composition may really crystallise or unmix. VASP then calculated the cells in r²SCAN+rVV10 at one k-point, without spin. A cell counts as relaxed if no force is over 0.15 eV/Å. A learned potential proposes how the ions follow a strain or a field, and directions in which it slides are pinned. That can leave one cell's modulus a fifth too high. The moduli are Voigt's averages, an upper bound. Neighbours are counted within 0.4 Å of the sum of their covalent radii but not across four-membered rings, and their means are over the atoms other than hydrogen. The mean bond length averages each kind of bond's median, and leaves out bonds to hydrogen. The formation energy is from the elements' crystals and molecules, whose runs had their own cutoff and k-meshes, with no correction. The electrons' responses are plain r²SCAN's. The spectrum is of independent electrons on a finer mesh, with the empty bands raised by HSE06's shift. The index is at 633 nm, from ε∞ in a finite field, with that spectrum's dispersion. A defect's absorption can pull a cell's index below √ε∞.", "check_against_measurements": {"summary": "Against measurements on deposited films, at their measured densities, this method's mean error, and its root-mean-square error in a change, were: Young's modulus 15% high and 31% (9 cases, and 4 with no value); index 31% high and 76% (10 cases, and 7 with no value); dielectric constant κ 4% low and 23% (13 cases, and 1 with no value). Over amorphous materials of all sorts, they were 1% high and 2% for 50 bond lengths, and 1% high and 13% for 53 coordination numbers. The index did no better than predicting no change. No formation energy or thermal conductivity was compared.", "properties": {"Young's modulus": {"bar": "missed, with an error in a change of 31%, against a bar of 22% and 143% for predicting no change", "least_change_taken_as_resolved": "37%"}, "dielectric constant κ": {"bar": "missed, with an error in a change of 23%, against a bar of 15% and 40% for predicting no change", "least_change_taken_as_resolved": "27%"}, "mean bond length": {"bar": "missed, with an error in a change of 2.7% among films, against a bar of 2% and 22% for predicting no change", "least_change_taken_as_resolved": "4%"}, "mean coordination number": {"bar": "missed, with an error in a change of 13% (15% among films), against a bar of 10% and 69% for predicting no change", "least_change_taken_as_resolved": "17%"}}, "failed": {"refractive index": "an error in a change of 76%, against a bar of 3.5% and 18% for predicting no change"}}, "atoms_in_the_cell": {"B": 9, "N": 23, "Si": 71}, "density_g_per_cm3": 2.233, "youngs_modulus_gpa": 120.12, "mean_coordination": 3.612, "mean_bond_length_angstrom": 2.105, "formation_energy_ev_per_atom": -0.12, "pressure_gpa": -2.121, "bulk_modulus_gpa": 77.103, "shear_modulus_gpa": 48.422, "hse06_gap_between_levels_at_gamma_ev": 0.675, "failures": ["It gave no response to a field. Its ε∞ was very uneven or far too large, as a level in the gap can make it, and is left out."], "structure_from_the_learned_potential": {"cubic_cell_side_angstrom": 12.153, "positions_angstrom": {"B": [[5.508, 8.59, 4.851], [3.249, 5.104, 1.059], [0.913, 3.377, 8.074], [3.283, 3.691, 0.191], [10.475, 3.37, 4.887], [11.665, 2.459, 8.24], [2.014, 2.792, 6.836], [6.275, 8.931, 2.491], [4.82, 8.939, 1.655]], "N": [[3.517, 8.965, 2.246], [4.746, 10.504, 10.147], [4.708, 7.837, 7.33], [6.164, 5.117, 11.013], [2.392, 1.123, 3.058], [7.347, 10.168, 11.204], [4.251, 5.43, 8.665], [2.631, 8.692, 10.89], [5.106, 8.949, 0.263], [5.694, 3.114, 9.112], [3.202, 3.6, 6.756], [3.087, 6.31, 1.39], [2.697, 2.382, 0.399], [1.407, 4.653, 8.617], [5.23, 7.648, 10.115], [6.472, 8.978, 3.888], [4.212, 9.171, 5.016], [4.145, 1.11, 10.334], [1.832, 1.776, 5.81], [6.829, 0.493, 9.888], [3.713, 3.767, 10.939], [7.416, 9.014, 1.623], [10.1, 9.686, 10.818]], "Si": [[7.431, 11.561, 6.126], [0.007, 3.603, 3.532], [11.793, 11.709, 3.778], [3.626, 11.752, 9.586], [6.989, 3.599, 11.734], [6.338, 4.689, 5.811], [0.678, 5.955, 9.612], [11.912, 5.362, 1.93], [1.689, 8.755, 7.356], [9.985, 6.497, 4.744], [8.632, 0.716, 9.912], [2.024, 11.701, 3.841], [9.291, 11.789, 1.181], [6.654, 6.812, 10.768], [1.405, 8.954, 12.139], [4.342, 8.969, 10.894], [11.725, 2.241, 1.564], [1.797, 1.291, 1.417], [8.947, 10.912, 11.242], [11.7, 11.19, 8.743], [2.999, 9.518, 3.793], [0.689, 1.959, 9.951], [9.594, 0.155, 6.082], [4.098, 11.703, 7.273], [10.392, 0.881, 8.177], [2.145, 7.818, 9.439], [11.059, 8.553, 11.741], [4.251, 7.137, 8.809], [2.247, 2.451, 4.214], [5.771, 1.806, 10.266], [6.448, 10.906, 9.919], [6.848, 8.829, 0.02], [4.378, 3.178, 5.426], [9.677, 5.373, 1.242], [10.738, 3.811, 6.92], [11.945, 5.216, 11.686], [9.353, 8.507, 5.684], [6.012, 7.222, 6.317], [8.653, 4.465, 4.366], [0.546, 10.665, 6.8], [2.335, 7.732, 1.881], [11.42, 6.059, 6.597], [2.147, 0.08, 6.077], [8.162, 3.755, 1.879], [9.469, 1.745, 2.125], [10.832, 10.381, 5.499], [10.851, 7.123, 8.648], [9.978, 6.482, 11.366], [9.071, 2.939, 10.641], [10.321, 1.447, 4.303], [2.848, 5.023, 7.676], [1.588, 6.658, 6.241], [11.338, 2.98, 11.489], [3.871, 9.264, 6.74], [1.302, 11.331, 0.36], [8.606, 6.298, 9.214], [6.688, 3.123, 7.648], [1.24, 11.815, 10.216], [11.492, 11.189, 1.569], [7.955, 7.906, 7.461], [1.472, 7.741, 4.094], [2.909, 2.224, 10.778], [10.17, 9.492, 9.058], [4.934, 4.444, 9.923], [5.742, 1.172, 6.438], [10.797, 8.979, 1.84], [8.746, 9.885, 2.343], [7.788, 10.142, 8.119], [11.552, 7.28, 3.195], [7.869, 9.835, 4.505], [8.836, 3.973, 8.474]]}}, "structure_relaxed_by_dft": {"cubic_cell_side_angstrom": 12.153, "positions_angstrom": {"B": [[5.526, 8.534, 4.822], [3.254, 5.11, 1.051], [0.882, 3.424, 8.079], [3.285, 3.7, 0.194], [10.508, 3.329, 4.868], [11.655, 2.451, 8.283], [1.965, 2.789, 6.823], [6.297, 8.895, 2.482], [4.847, 8.916, 1.661]], "N": [[3.55, 8.963, 2.265], [4.74, 10.495, 10.151], [4.762, 7.857, 7.321], [6.184, 5.096, 11.009], [2.381, 1.138, 3.045], [7.338, 10.172, 11.221], [4.265, 5.435, 8.654], [2.621, 8.69, 10.898], [5.118, 8.918, 0.264], [5.674, 3.096, 9.097], [3.166, 3.594, 6.749], [3.096, 6.314, 1.393], [2.679, 2.389, 0.389], [1.421, 4.677, 8.598], [5.235, 7.635, 10.123], [6.496, 8.95, 3.878], [4.258, 9.178, 5.017], [4.138, 1.112, 10.342], [1.777, 1.779, 5.803], [6.818, 0.474, 9.853], [3.714, 3.771, 10.942], [7.442, 8.973, 1.606], [10.079, 9.699, 10.812]], "Si": [[7.41, 11.495, 6.129], [0.013, 3.631, 3.483], [11.81, 11.712, 3.779], [3.627, 11.751, 9.591], [7.002, 3.609, 11.747], [6.298, 4.675, 5.805], [0.718, 5.971, 9.634], [11.75, 5.361, 1.905], [1.741, 8.79, 7.355], [10.0, 6.487, 4.69], [8.62, 0.694, 9.927], [2.04, 11.707, 3.824], [9.288, 11.794, 1.209], [6.665, 6.796, 10.769], [1.38, 8.935, 12.152], [4.339, 8.958, 10.911], [11.716, 2.213, 1.558], [1.78, 1.287, 1.406], [8.936, 10.921, 11.274], [11.714, 11.162, 8.738], [3.054, 9.565, 3.801], [0.701, 1.954, 9.989], [9.563, 0.117, 6.101], [4.09, 11.714, 7.283], [10.365, 0.839, 8.207], [2.159, 7.841, 9.429], [11.05, 8.556, 11.723], [4.278, 7.151, 8.79], [2.224, 2.469, 4.201], [5.774, 1.802, 10.28], [6.448, 10.874, 9.908], [6.858, 8.808, 0.014], [4.338, 3.162, 5.402], [9.409, 5.795, 1.565], [10.765, 3.815, 6.874], [11.928, 5.255, 11.662], [9.389, 8.492, 5.656], [6.009, 7.157, 6.268], [8.687, 4.428, 4.345], [0.569, 10.682, 6.787], [2.346, 7.743, 1.892], [11.416, 6.081, 6.593], [2.155, 0.079, 6.049], [8.257, 3.799, 1.848], [9.472, 1.74, 2.132], [10.848, 10.375, 5.495], [10.864, 7.114, 8.694], [9.971, 6.48, 11.423], [9.059, 2.923, 10.616], [10.308, 1.412, 4.337], [2.869, 5.046, 7.646], [1.597, 6.696, 6.245], [11.311, 3.005, 11.494], [3.928, 9.295, 6.741], [1.28, 11.323, 0.365], [8.602, 6.274, 9.188], [6.671, 3.127, 7.643], [1.237, 11.796, 10.216], [11.478, 11.187, 1.57], [7.961, 7.844, 7.409], [1.483, 7.815, 4.126], [2.912, 2.238, 10.783], [10.133, 9.497, 9.049], [4.934, 4.439, 9.918], [5.744, 1.152, 6.446], [10.817, 8.967, 1.847], [8.755, 9.851, 2.329], [7.776, 10.056, 8.118], [11.601, 7.29, 3.18], [7.884, 9.815, 4.491], [8.835, 3.953, 8.439]]}}, "run_times": ["melt and quenches on learned NEPs in LAMMPS, and an anneal on PET-MAD-S 1.6, 6 runs (97 to 103 atoms): 3,523 to 4,770 s each on 4 vCPUs (AMD EPYC).", "r²SCAN+rVV10 relaxation in VASP, 6 runs (97 to 103 atoms): 489 to 1,540 s each on 16 vCPUs (AMD EPYC, Intel Xeon).", "r²SCAN response to a field in VASP, 4 runs (97 to 103 atoms): 2,541 to 3,018 s each on 16 vCPUs (AMD EPYC, Intel Xeon).", "r²SCAN+rVV10 force constants in VASP, 4 runs (97 to 103 atoms): 708 to 1,443 s each on 16 vCPUs (AMD EPYC, Intel Xeon).", "r²SCAN+rVV10 elastic constants in VASP, 6 runs (97 to 103 atoms): 940 to 1,476 s each on 16 vCPUs (AMD EPYC, Intel Xeon).", "HSE06 levels in VASP, 4 runs (97 to 103 atoms): 118 to 172 s each on 16 vCPUs (AMD EPYC, Intel Xeon).", "r²SCAN optical spectrum in VASP, 4 runs (97 to 103 atoms): 499 to 898 s each on 16 vCPUs (AMD EPYC, Intel Xeon).", "r²SCAN response to a field in VASP (again, by damped steps, as the Born charges had missed their sum rule) (103 atoms): 10,773 s on 16 vCPUs (AMD EPYC)."]}